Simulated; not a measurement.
{"formula": "GeSb4Te7", "space_group": "P-3m1", "property": "quasiparticle band gap", "method": {"name": "G₀W₀ from r²SCAN, without phonons or spin–orbit coupling", "program": "dft", "known_error": "In our tests on 16 semiconductors with heavy atoms, none an oxide, G₀W₀ from r²SCAN missed the measured band gap by 0.2 eV on average without spin–orbit coupling, and by 0.13 with it."}, "notes": ["Spin–orbit coupling on Sb and Te can narrow the gap by tenths of an eV or more where their p or d states form a band edge, above all a degenerate one.", "The DFT code gives the quasiparticle levels, and our own scripts extrapolate them in plane waves and k-points and interpolate them onto a denser mesh of k-points.", "Coordinates of k are in the reciprocal axes of the conventional cell."], "structure": {"cell": {"a": 4.27, "c": 24.055}, "sites": [["Ge", "1a", 0, 0, 0], ["Sb", "2d", "1/3", "2/3", 0.1528], ["Sb", "2d", "1/3", "2/3", 0.4176], ["Te", "1b", 0, 0, 0.5], ["Te", "2c", 0, 0, 0.2234], ["Te", "2d", "1/3", "2/3", 0.6533], ["Te", "2d", "1/3", "2/3", 0.9304]], "relaxed_in": "r²SCAN+rVV10", "starting_structure": "a calculated one from the Materials Project"}, "values": {"band_gap_eV": 0.54, "gap_type": "indirect, but nearly direct", "valence_top_at": "A", "conduction_bottom_at": "near k = (0.07, 0, 0.25)", "least_direct_gap_eV": 0.59, "least_direct_gap_at": "A", "numerical_error_eV": 0.06, "quasiparticle_weight_at_valence_top": 0.76, "quasiparticle_weight_at_conduction_bottom": 0.76, "gap_between_the_same_states_in_r²SCAN_eV": 0.31, "gap_between_the_same_states_with_bare_exchange_eV": 3.2, "band_gap_with_spin_orbit_eV": null}, "measured": ["Measured on GeSb4Te7 (amorphous): optical gap 0.5 eV (film, optical transmission)."], "ground_state": {"method": "r²SCAN+rVV10", "program": "dft", "energy_above_hull_meV_per_atom": 2, "band_gap_eV": 0.31, "band_gap_with_spin_orbit_eV": 0.0, "magnetic_order": "none"}, "notes_on_the_results": {"notes": ["G₀W₀ starts from r²SCAN without rVV10, whose gap on this structure is 0.31 eV.", "At their nearest, the two edges' k-points lie 0.14 Å⁻¹ apart.", "On 36 k-points, with the screening and the empty bands cut off at 100 eV, G₀W₀'s gap is an unconverged 0.44 eV. Extrapolating the mesh, from 16 and 36 points, changes that by 0.00 eV. Extrapolating the basis, by runs with harder PAW files and cutoffs of up to 260 eV on a coarser mesh, and by a remainder that is fitted to higher cutoffs in small cells, changes it by +0.09 eV. An edge lies between the mesh's points, where the correction is interpolated. The numerical error is about ±0.06 eV, mostly from the basis.", "The gap with spin–orbit coupling isn't given as a value. The coupling leaves r²SCAN with little or no gap. Adding its shifts all the same would leave 0.27 eV, which may be far out."]}, "run_times": {"this_property": ["G₀W₀@r²SCAN quasiparticle energies with their ground state, 3 runs (12 atoms): from 14 s (16 k-points, 956 bands, 100 eV screening cutoff) to 40 s (4 k-points, 1,933 bands, 165 eV screening cutoff) on 16 vCPUs (AMD EPYC), summing to 88 s.", "G₀W₀@r²SCAN quasiparticle energies with their ground state, 2 runs (12 atoms, 4 k-points): 21 s (956 bands, 100 eV screening cutoff) and 46 s (1,033 bands, 105 eV screening cutoff) on 4 vCPUs (AMD EPYC).", "G₀W₀@r²SCAN quasiparticle energies with their ground state (12 atoms, 4 k-points, 3,721 bands, 260 eV screening cutoff): 2.2 min on 60 vCPUs (Intel Xeon).", "r²SCAN+rVV10 single point with band energies, 2 runs (12 atoms, 144 k-points): 13 s (bands at 3 k-points) and 17 s (bands at 7 k-points) on 4 vCPUs (AMD EPYC).", "r²SCAN single point, 2 runs (12 atoms): 7 s (27 k-points) and 13 s (144 k-points) on 4 vCPUs (AMD EPYC).", "r²SCAN single point with band energies, 2 runs (12 atoms, 144 k-points): 7 s (bands at 38 k-points) and 11 s (bands at 72 k-points) on 16 vCPUs (AMD EPYC).", "r²SCAN single point with band energies, 4 runs (12 atoms, 144 k-points): from 13 s (bands at 3 k-points) to 17 s (bands at 12 k-points) on 4 vCPUs (AMD EPYC), summing to 59 s.", "r²SCAN+SOC single point with band energies (12 atoms, 98 k-points, with a search for the band edges over many further k-points): 21 s on 16 vCPUs (AMD EPYC).", "Together these used 3.0 vCPU-hours."]}}